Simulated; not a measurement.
{"formula": "Hf2CuZn", "space_group": "Fm-3m", "property": "magnetic moments under pressure", "method": {"name": "r²SCAN, from cells of slightly less and more volume with the shape and atoms relaxed, at 0 K", "program": "dft", "known_error": "In our tests of r²SCAN on three strongly magnetic metals, the net moment's fall with pressure was within 12% of the measured one in two of them, but three times too small in YFe₂, and in 29 crystals whose d ln m/d ln V was 1 or more, another meta-GGA found no magnetic order in half, and typically differed by a factor of two in the rest."}, "notes": ["The values leave out spin–orbit coupling."], "caution": "The crystal's structure or ground state is in some doubt; see the notes after the results.", "structure": {"cell": {"a": 6.516}, "sites": [["Hf", "8c", 0.25, 0.25, 0.25], ["Cu", "4a", 0, 0, 0], ["Zn", "4b", 0.5, 0.5, 0.5]], "relaxed_in": "r²SCAN", "starting_structure": "a calculated one from the Alexandria database"}, "values": {"log_moment_slope_with_log_volume": 1.26, "hydrostatic_bulk_modulus_GPa": 130}, "ground_state": {"method": "r²SCAN", "program": "dft", "energy_above_hull_meV_per_atom": 75, "magnetic_order": "ferromagnetic"}, "notes_on_the_results": {"notes": ["With 2% less and more volume (steps of 0.02 in ln V), and the shape and atoms relaxed, in the same magnetic order, the pressure changes by +2.71 and −2.51 GPa, which is a bulk modulus of 130 GPa.", "The integral of the spin density's size, which is 0.26 μB per atom, changes by −2.79% when squeezed and by +2.27% when stretched, so d ln m/d ln V is 1.26. The net moment changes by −0.019 and +0.015 μB per formula unit.", "The remaining notes are on the crystal's structure and ground state.", "DFT often gives a metal weak moments that the real one lacks, so this one's may not be real."]}, "run_times": {"this_property": ["r²SCAN relaxation in a fixed cell, 3 runs (4 atoms, 15×15×15 k-mesh, spin-polarised, 1 step): 8 to 13 s each on 16 vCPUs, summing to 33 s."]}}